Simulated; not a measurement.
{"formula": "ZrC", "space_group": "Fm-3m", "property": "relaxed structure and ground state", "method": {"name": "LAK", "program": "VASP 6.6.1", "in_general": "The crystal is relaxed with density functional theory in VASP, a plane-wave PAW code, using LAK, a meta-GGA functional, with spin. DFT starts from a learned potential's guess (PET-MAD or PET-OMat) where that lies near the starting structure, and from the starting structure too where the guess goes far. A few collinear magnetic orders are tried wherever a moment survives, and the relaxation keeps the starting symmetry unless such an order lowers it. All this is at 0 K, for perfectly ordered crystals, without zero-point energy, spin–orbit coupling, a Hubbard U or long-range dispersion forces. VASP gives the energies, forces and stresses, and our own optimiser moves the atoms and the cell, with the stress corrected for the finite cutoff."}, "values": {"volume_Å3_per_atom": 13.36, "density_g_per_cm3": 6.41, "formation_energy_eV_per_atom": -0.88, "band_gap_eV": 0.0, "magnetic_order": "none"}, "structure": {"cell": {"a": 4.746}, "sites": [["Zr", "4a", 0, 0, 0], ["C", "4b", 0.5, 0.5, 0.5]], "relaxed_in": "LAK", "starting_structure": "a measured one from the Crystallography Open Database", "before_relaxation": {"space_group": "Fm-3m", "cell": {"a": 4.7}, "sites": [["Zr", "4a", 0, 0, 0], ["C", "4b", 0.5, 0.5, 0.5]]}}, "measured": ["Measured at 298 K: a = 4.700 Å (Journal of Solid State Chemistry, 2012; COD 1562921). The relaxed volume is 3.0% larger."], "notes_on_the_results": {"notes": ["Relaxed ZrC: space group Fm-3m, 2 atoms in the primitive cell, 13.36 Å³ per atom, 6.41 g/cm³", "Neighbours: Zr has 6 C at 2.37 Å and 12 Zr at 3.36 Å [ZrC₆ octahedron]. C has 6 Zr at 2.37 Å.", "Formation energy: −0.880 eV per atom, from hcp Zr (space group P6_3/mmc) and graphite (space group P6_3/mmc).", "Magnetism: no moments. No lower state came from starting with parallel spins.", "Band gap (LAK): none, so it is a metal. Its electrons could fill whole bands, but these overlap the next by at least 1.27 eV. The density of states at the Fermi level, averaged over about 0.1 eV, is 0.12 per eV per atom."]}, "run_times": {"this_calculation": ["VASP, LAK single point, 3 runs (2 atoms, light settings): from 16 s (11×11×11 k-mesh) to 28 s (11×11×11 k-mesh, spin-polarised) on 4 vCPUs (AMD EPYC), summing to 62 s.", "The learned potential PET-OMat, finite-difference Hessian to precondition DFT's relaxation, 2 runs (2 atoms): 7 to 9 s each on 4 vCPUs (Intel Xeon).", "VASP, LAK relaxation, 2 runs (2 atoms, 3 steps): 59 s (12×12×12 k-mesh) and 97 s (16×16×16 k-mesh) on 4 vCPUs (AMD EPYC).", "VASP, LAK single point with band energies (2 atoms, 12×12×12 k-mesh, bands at 145 k-points): 46 s on 4 vCPUs (AMD EPYC).", "Together these used 19 vCPU-minutes."]}}